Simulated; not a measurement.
{"formula": "KCdF3", "space_group": "Pnma", "property": "lattice thermal conductivity", "of": {"temperature_K": 300}, "method": {"name": "the phonons' Boltzmann equation with three-phonon, four-phonon and isotope scattering, and wave-like tunnelling between branches, on forces from r²SCAN", "program": "The DFT code, phono3py 4.13 and FourPhonon 1.3, with our own scripts for the force constants", "known_error": "In our tests near 300 K, some in PBEsol, crystals that were too anharmonic for this method or had imaginary modes came out at 0.3 to 4 times the measured value."}, "notes": ["An element's sites are numbered in the order in which the structure lists them.", "Wavevectors q are in the reciprocal axes of the conventional cell.", "The remaining notes are on the crystal's structure and ground state.", "The gap of a halide in r²SCAN is typically 25 to 35% too narrow, by our tests."], "caution": "Some of these results are doubtful; see the notes after them.", "structure": {"cell": {"a": 6.178, "b": 8.632, "c": 6.064}, "sites": [["K", "4c", 0.0436, 0.25, 0.4894], ["Cd", "4a", 0, 0, 0], ["F", "4c", 0.4753, 0.25, 0.5798], ["F", "8d", 0.2088, 0.5422, 0.707]], "relaxed_in": "r²SCAN", "starting_structure": "a measured one from the Crystallography Open Database"}, "values": {"conductivity_W_per_m_K": null}, "ground_state": {"method": "r²SCAN", "program": "dft", "energy_above_hull_meV_per_atom": 0, "magnetic_order": "none"}, "notes_on_the_results": {"notes": ["The conductivity isn't settled, since at 300 K the calculated widths of its phonons are on average 15.2% of their frequencies, counting none as over 100%, and we trust this perturbation theory only up to 8%. Without four-phonon scattering, whose calculated rates are unsure once they are so high, the mean width would be 7.4%. The fitted force constants give no imaginary phonon.", "The solution itself came to 1.00 W/(m K), as a mean over directions. That and the figures below may be far off, and count as no values. In our tests, crystals that were too anharmonic mostly came out at 0.4 to 0.9 times their measured conductivities, but CuI at 4 times. The force constants were fitted to the forces in 70 randomly displaced supercells, with Born charges found by perturbation theory with r²SCAN.", "By direction, the solution came to 1.01 W/(m K) along a, 0.98 along b and 1.01 along c.", "The heat capacity is 2.35 MJ/(m³ K). In displacements as large as classical thermal motion's, the cubic forces are 28% of the harmonic ones. The strongest bonds set that figure, which says little of a loosely held atom. Over all the modes, most of which carry little heat, the phonons' widths are on average 15.2% of their frequencies, and would be 7.4% without four-phonon scattering. Four-phonon collisions make 29% of the scattering of those that carry the heat.", "Half of the heat is carried by phonons below 72 cm⁻¹, and nine tenths below 362, in a spectrum that reaches 478 and whose widest gap runs from 268 to 300. Half is carried by free paths of over 0.82 nm, in modes that hold 3.9% of the heat capacity. Half is carried by phonons that are faster than 1.9 km/s, and half by those that live longer than 0.50 ps. These medians follow whichever modes still carry the heat, so more scattering can raise them.", "By frequency, in steps of 50 cm⁻¹ from zero, the shares of the heat are 44, 11, 10, 6, 4, 1, 9 and 12%, with 2% above 400. By branch, counted from the lowest at each wavevector, the first 6 carry 18, 13, 15, 2, 1 and 1%, and the other 54 together 51%.", "These are the 8 modes with the largest shares of the heat on this mesh of 315 wavevectors, each with its number of equivalent wavevectors, its frequency, speed and lifetime, and their joint share: branch 3 at q = (1/7, 0, 0), ×2, 35 cm⁻¹, 4.4 km/s, 4.4 ps, 3.0%; branch 3 at q = (0, 0, 1/9), ×2, 26 cm⁻¹, 4.1 km/s, 7.0 ps, 2.9%; branch 1 at q = (1/7, 0, 0), ×2, 17 cm⁻¹, 2.1 km/s, 13 ps, 2.1%; branch 3 at q = (1/7, 1/5, 0), ×4, 48 cm⁻¹, 4.1 km/s, 2.0 ps, 2.0%; branch 1 at q = (1/7, 1/5, 1/9), ×8, 24 cm⁻¹, 1.9 km/s, 5.2 ps, 1.9%; branch 1 at q = (0, 0, 1/9), ×2, 12 cm⁻¹, 2.0 km/s, 18 ps, 1.8%; branch 3 at q = (1/7, 0, 1/9), ×4, 45 cm⁻¹, 4.2 km/s, 1.8 ps, 1.7%; branch 1 at q = (1/7, 0, 1/9), ×4, 18 cm⁻¹, 1.9 km/s, 8.2 ps, 1.6%. The modes nearest Γ also stand for the longer waves that the mesh misses, so their shares, and those of the lowest frequencies, depend on the mesh. The four-phonon rates are sampled at random, so the lifetime and share of a mode that is scattered mostly that way can be far off.", "It would be 25% higher without four-phonon scattering, the same with one isotope of each element, and the same by relaxation times, which treat every collision as resisting the flow. Tunnelling between modes gives 53% of it, or 0.53 W/(m K), which is left out of the shares of the heat above. Our own correction for the longest sound waves, which phono3py's mesh samples poorly, gives 5% of the conductivity. In grains of 100 nm, whose walls scatter every phonon, it is 0.97 W/(m K), or 97% as much. That includes 0.53 W/(m K) of tunnelling, which was calculated again with the walls' scattering added to the modes' widths. Of the heat in those grains, tunnelling aside, half is carried below 85 cm⁻¹ and nine tenths below 364, and the lowest three branches carry 43%. With tunnelling, the conductivity within such a grain is 0.98 W/(m K) along a, 0.96 along b and 0.98 along c. Tunnelling isn't calculated again for the mean values without four-phonon scattering and with one isotope of each element, but is held at 0.53 W/(m K).", "By the fitted force constants, the lowest optical mode at Γ is 51 cm⁻¹, moving the atoms mostly along c, with 52% of its kinetic energy on Cd, 34% on F (33% on F2) and 14% on K; and the lowest mode of the waves that double the cell, at q = (0, 1/2, 0), is 36 cm⁻¹, moving the atoms mostly along c, with 55% of its kinetic energy on Cd, 29% on F (22% on F2) and 16% on K. Under 40 cm⁻¹ the fit can be off by tens of cm⁻¹, and can hide a weak instability. A mode can be low because its atoms are heavy, so these shares needn't show which atom is held most loosely.", "At 300 K its phonons are strongly damped. Heat then also shifts their frequencies, which is left out, and can change the value by a third or more.", "A separate calculation of its harmonic spectrum, by frozen waves, found no imaginary mode at its own wavevectors."]}, "run_times": {"this_property": ["Drawing of randomly displaced supercells: 2 s on 4 vCPUs (AMD EPYC).", "r²SCAN single point, 52 runs: from 10 s (100 atoms, 2 k-points) to 22 s (100 atoms, 6 k-points) on 16 vCPUs (AMD EPYC), summing to 12 min.", "r²SCAN single point, 22 runs: from 11 s (80 atoms, 2 k-points) to 21 s (60 atoms, 4 k-points) on 4 vCPUs (AMD EPYC), summing to 5.8 min.", "r²SCAN DFPT permittivity and Born charges with their ground state (20 atoms, 36 k-points, further k-points of its own for the field's response): 34 s on 16 vCPUs (AMD EPYC).", "phono3py and FourPhonon, phonon Boltzmann transport with three-phonon scattering and randomly sampled four-phonon processes, after a fit of force constants to given forces (20 atoms, 315 three-phonon q-points): 9.4 min on 16 vCPUs (Intel Xeon).", "Together these used 6.1 vCPU-hours."]}}